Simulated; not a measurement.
{"formula": "Zn2TeSe", "space_group": "R3m", "property": "point defect", "of": {"defect": "F on Te's site"}, "method": {"name": "r²SCAN+rVV10 supercell at one k-point, searched from several starting structures in PBEsol, corrected for its size, and set against HSE06's band edges", "program": "VASP 6.6.1, with our DFT code for the band edges and the permittivity, and pydefect 0.10.1 for the correction", "known_error": "Twenty donors' levels were 0.15 eV from measured ones on average, but the seven deeper than 0.1 eV were 0.4 off and the worst 1.4; formation energies were 0.5 eV off for Schottky and Frenkel pairs, nearly all in halides, and a like calculation of neutral oxygen vacancies was 0.8 eV off."}, "notes": ["Charges from +1 to −1 were calculated, in a supercell of 48 atoms whose images lie 11.0 Å apart. There, at one mean-value k-point, away from Γ, VASP relaxed eleven defect structures with PBEsol, and then, with r²SCAN+rVV10, the best at each charge that the defect held. A relaxation stops, often at its first step in the second functional, once it is predicted to gain under 4 meV more in the first or 8 meV in the second, and that gain is counted. One that runs out of steps may have up to 50 meV left. The size correction (after Kumagai and Oba) uses a static permittivity of 10.0 to 10.2 by axis.", "F₂ is taken as no richer than at 1000 K and 1 bar, and all else is at 0 K.", "Only the nearest neighbours are listed, so longer bonds may be left out.", "The remaining notes are on the crystal's structure and ground state.", "Without spin–orbit coupling, a narrow gap in r²SCAN+rVV10 of a compound of Sb, Te, Hg or Tl can be too wide as well as too narrow.", "With spin–orbit coupling a gap in r²SCAN+rVV10 is usually too narrow, so it needn't be nearer the real one than the gap without."], "caution": "Some of these results are doubtful; see the notes after them.", "values": {"host_band_gap_eV": 1.55, "stable_charges": [1, -1], "transition_levels": [{"charges": "+1/-1", "above_valence_band_eV": 1.23, "below_conduction_band_eV": 0.32}], "formation_energy_with_fermi_level_at_valence_band_top_eV": {"+1": 0.53, "-1": 2.98}, "formation_energy_with_fermi_level_in_mid_gap_eV": 1.3, "growth_for_these_energies": {"favours_the_defect": "most", "chemical_potentials_from_elements_at_0_K_eV": {"F": -3.93, "Te": -1.07}, "in_equilibrium_with": ["the phases into which the crystal would decompose, in its place", "elemental Zn", "solid ZnTe from the Materials Project", "solid ZnF₂ from the Materials Project"]}}, "structure": {"cell": {"a": 4.151, "c": 20.311}, "sites": [["Zn", "3a", 0, 0, 0], ["Zn", "3a", 0, 0, 0.4894], ["Te", "3a", 0, 0, 0.6189], ["Se", "3a", 0, 0, 0.1201]], "relaxed_in": "r²SCAN+rVV10", "starting_structure": "a calculated one from the Materials Project"}, "ground_state": {"method": "r²SCAN+rVV10", "program": "our DFT code", "energy_above_hull_meV_per_atom": 31, "magnetic_order": "none"}, "notes_on_the_results": {"notes": ["Aligned by the mean electrostatic potential, HSE06's valence-band top lies 0.26 eV below r²SCAN+rVV10's, and its conduction-band bottom 0.26 eV above r²SCAN+rVV10's, whose gap is 1.03 eV with the supercell's settings. These values leave out spin–orbit coupling, which narrows the ground state's gap by 0.26 eV. Unless it is said below, a deep level stays put while those edges move, so its depth changes by that edge's shift.", "The level (+1/−1) takes more than one electron at once (negative U), and there the charge 0 lies 0.30 eV higher by a hydrogen-like estimate.", "At a charge of +1, it has 3 Zn at 2.11 to 2.37 Å, where Te had 4 Zn at 2.59 to 2.63 Å (of which 1 Zn is now 3.96 Å away), and lies 0.7 Å off the site. At a charge of −1, it has 2 Zn at 1.99 to 2.03 Å, where Te had 4 Zn at 2.59 to 2.63 Å (of which 2 Zn are now 2.86 to 2.95 Å away), and lies 1.2 Å off the site, and 2 Zn atoms have moved 0.8 to 0.9 Å towards the defect's site.", "These energies put the crystal 31 meV per atom above its competing phases of other formulas, so it is taken as level with them, which narrows the chemical potentials' range or fixes them.", "The remaining notes are on the crystal's structure and ground state.", "Another structure of this formula, one from Alexandria in space group I-42d, lies 17 meV per atom below the crystal."]}, "run_times": {"this_property": ["Our DFT code, r²SCAN single point, 2 runs (4 atoms): 4 s (108 k-points) and 7 s (392 k-points) on 4 vCPUs.", "Our DFT code, r²SCAN single point with band energies, 3 runs (4 atoms): from 5 s (108 k-points, bands at 68 k-points) to 9 s (108 k-points, bands at 3 k-points) on 4 vCPUs, summing to 19 s.", "Our DFT code, HSE06 single point (4 atoms, 196 k-points): 26 s on 16 vCPUs (Intel Xeon).", "Our DFT code, r²SCAN DFPT Γ-point phonons, permittivity and Born charges with their ground state (4 atoms, 256 k-points, 864-point k-mesh for the density and further k-points of its own for the field's response): 2.5 min on 4 vCPUs (Intel Xeon Platinum 8488C).", "pydefect, finite-size charge corrections, 10 runs: 2 to 3 s each on 4 vCPUs (AMD EPYC), summing to 28 s.", "Its runs, timed or not, include those on the perfect crystal, and any on an element, but not those behind its hull of competing phases."]}}